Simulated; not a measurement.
{"formula": "Na3BiO(OH)4·2H2O", "space_group": "P-1", "property": "band gap", "method": {"name": "HSE06, without phonons or spin–orbit coupling, but for the values that name the coupling", "program": "dft", "known_error": "In our tests on 56 compounds of Tl, Pb or Bi, HSE06 without spin–orbit coupling missed the measured gap by 0.5 eV on average, and was usually too wide."}, "notes": ["HSE06's band edges were sought on its k-mesh, at points where the ground state's bands lie at or near their edges, and where its own levels pointed to a narrower gap. So a place that symmetry doesn't fix is usually taken from those bands, and is only rough.", "The change that spin–orbit coupling makes to the gap is from HSE06 made self-consistent with it.", "In our tests on 16 gaps under 4 eV, HSE06 with the coupling was 0.2 eV narrower than measured on average, and it can be 1 eV narrower in an ionic crystal.", "Coordinates of k are in the reciprocal axes of the conventional cell."], "values": {"band_gap_eV": 5.41, "gap_type": "indirect", "valence_top_at": "zone-boundary point k = (0.5, 0, 0)", "conduction_bottom_at": "near k = (0.04, −0.4, 0.29)", "least_direct_gap_eV": 5.48, "least_direct_gap_at": "near k = (0.06, −0.43, 0.26)", "band_gap_with_spin_orbit_eV": 5.06, "least_direct_gap_with_spin_orbit_eV": 5.14}, "structure": {"cell": {"a": 6.748, "b": 7.412, "c": 8.024, "alpha": 90.73, "beta": 92.54, "gamma": 115.79}, "sites": [["Na", "2i", 0.0501, 0.3757, 0.3705], ["Na", "2i", 0.2069, 0.1154, 0.633], ["Na", "2i", 0.3075, 0.8616, 0.3584], ["Bi", "2i", 0.4644, 0.6109, 0.6796], ["O", "2i", 0.0886, 0.3772, 0.6565], ["O", "2i", 0.1297, 0.3889, 0.084], ["O", "2i", 0.1808, 0.1206, 0.3502], ["O", "2i", 0.255, 0.799, 0.0655], ["O", "2i", 0.257, 0.1195, 0.924], ["O", "2i", 0.3305, 0.8581, 0.6597], ["O", "2i", 0.431, 0.6226, 0.4217], ["H", "2i", -0.027, 0.3236, 0.0358], ["H", "2i", 0.0492, 0.352, 0.7712], ["H", "2i", 0.2482, 0.004, 0.9931], ["H", "2i", 0.1273, 0.0873, 0.2351], ["H", "2i", 0.1825, 0.5354, 0.0751], ["H", "2i", 0.2218, 0.2126, 0.9894], ["H", "2i", 0.3224, 0.8821, 0.7776], ["H", "2i", 0.404, 0.8161, 0.0514]], "relaxed_in": "r²SCAN+rVV10", "starting_structure": "a measured one from the Crystallography Open Database"}, "ground_state": {"method": "r²SCAN+rVV10", "program": "dft", "energy_above_hull_meV_per_atom": 0, "band_gap_eV": 4.57, "band_gap_with_spin_orbit_eV": 4.24, "magnetic_order": "none"}, "notes_on_the_results": {"notes": ["The remaining notes are on the crystal's structure and ground state.", "Its volume ends 6% smaller than in the measured structure from which it began. The calculation leaves out thermal and zero-point expansion."]}, "run_times": {"this_property": ["HSE06 single point with band energies, 2 runs (38 atoms): 25 s (12 k-points, bands at 5 k-points) and 27 s (18 k-points, bands at 8 k-points) on 16 vCPUs (AMD EPYC).", "HSE06+SOC single point with band energies (38 atoms, 12 k-points, bands at 5 k-points): 88 s on 32 vCPUs (AMD EPYC).", "Together these used 61 vCPU-minutes."]}}